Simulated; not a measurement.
{"formula": "Mn2Ga2S5", "space_group": "P-3m1", "property": "relaxed structure and formation energy", "method": {"name": "r²SCAN+rVV10", "program": "dft", "known_error": "On layered crystals in our tests, it missed measured formation enthalpies by 0.08 eV per atom and volumes by 1.9% on average. Its competing phases and elements may have used any of our builds. Put on one zero, their energies agreed within 0.13 meV per atom in nine of ten, but about one magnetic run in fifty ended in another state."}, "notes": ["The hull is built from a list of measured and predicted phases of these elements, in the same method. Most of those were relaxed by a learned potential and then loosely by DFT, which in a few left the potential's cell as it was.", "In our tests the cohesive energies of 22 transition metals missed by 0.4 eV per atom on average, and a compound carries its elements' errors in proportion.", "A label such as S1 counts that element's sites, in the structure's order.", "Our list of phases has no other structure of this formula, so none was compared.", "Its gap is called direct or indirect in the zone of the magnetic cell, which is twice as large as the crystal's primitive cell and folds its bands.", "Without a U, the gap in r²SCAN+rVV10 of a compound with moments on an open d shell can be several times too narrow.", "r²SCAN+rVV10 can choose the wrong magnetic order, or give one to a crystal that really has none."], "structure": {"cell": {"a": 3.671, "c": 15.217}, "sites": [["Mn", "2d", "1/3", "2/3", 0.0985], ["Ga", "2d", "1/3", "2/3", 0.6698], ["S", "1a", 0, 0, 0], ["S", "2d", "1/3", "2/3", 0.3958], ["S", "2d", "1/3", "2/3", 0.8136]], "relaxed_in": "r²SCAN+rVV10", "before_relaxation": {"source": "a calculated one from the Materials Project", "space_group": "P-3m1", "cell": {"a": 3.728, "c": 15.333}, "sites": [["Mn", "2d", "1/3", "2/3", 0.0981], ["Ga", "2d", "1/3", "2/3", 0.6714], ["S", "1a", 0, 0, 0], ["S", "2d", "1/3", "2/3", 0.3941], ["S", "2d", "1/3", "2/3", 0.8169]]}}, "values": {"formation_energy_eV_per_atom": -0.944, "energy_above_hull_meV_per_atom": 14, "cohesive_energy_eV_per_atom": 4.1, "band_gap_eV": 0.79, "gap_is_direct": false, "least_direct_gap_eV": 1.02, "density_g_per_cm3": 3.83, "volume_Å3_per_atom": 19.74, "magnetic_order": "antiferromagnetic", "kind_of_order_is_decided_in_this_method": true, "net_moment_μB_per_formula_unit": 0.0, "dimensions_of_bonding": 2, "is_polar": false, "nearest_neighbours_Å": {"Ga–S": 2.19, "Mn–S": 2.51}, "neighbours": {"Mn": "6 S (3 at 2.51 and 3 at 2.60 Å) [MnS₆ octahedron, angles 88 to 94°]", "Ga": "4 S (1 at 2.19 and 3 at 2.34 Å) [GaS₄ tetrahedron, angles 103 to 115°]", "S1": "6 Mn at 2.60 Å", "S2": "3 Ga at 2.34 Å", "S3": "1 Ga at 2.19 Å and 3 Mn at 2.51 Å"}, "shortest_distances_of_other_pairs_Å": {"Mn–Mn": 3.67, "Ga–Ga": 3.67}, "lowest_mixture_of_other_formulas": [{"formula": "MnGa2S4", "space_group": "I-4", "share_of_atoms": 0.778, "formation_energy_eV_per_atom": -0.915, "structure_is_from": "the Materials Project"}, {"formula": "MnS", "space_group": "F-43m", "share_of_atoms": 0.222, "formation_energy_eV_per_atom": -1.103, "structure_is_from": "the Materials Project"}], "energy_above_that_mixture_meV_per_atom": 14}, "measured": ["Measured: band gap 1.58 eV (powder, diffuse reflectance).", "Measured: density 3.73 g/cm³ (trigonal).", "Measured: smallest direct gap 1.92 eV (powder, diffuse reflectance)."], "notes_on_the_results": {"notes": ["DFT reaches this structure both by itself and after a learned potential has taken the relaxation's first steps. No distortion of lower symmetry was looked for, except any that an order of spins or orbitals brings, so the crystal may be unstable against one.", "Through its 6 S, Mn shares edges with 9 Mn, and corners with 3 Mn (Mn–S–Mn 180°) and 3 Ga. Through its 4 S, Ga shares corners with 3 Mn and 6 Ga (Ga–S–Ga 103°).", "The strongest bonds, judged by their lengths, form layers, and the shortest contact between those is S–S at 3.81 Å.", "The formation energy is relative to antiferromagnetic δ-Mn (lower in r²SCAN+rVV10 than its usual form), α-Ga and orthorhombic S₈.", "The MnS in the mixture lies 13 meV per atom below its usual form, which is in space group Fm-3m (COD 9008675).", "In its magnetic order, a distortion shifts atoms by up to 0.03 Å, which is averaged out in the structure that is given. Before that averaging, Mn has 6 S at 2.50 to 2.62 Å."]}, "run_times": {"relaxation_and_ground_state": ["r²SCAN+rVV10 single point, 5 runs (9 atoms, spin-polarised): from 11 s (72 k-points) to 14 s (144 k-points, light settings) on 4 vCPUs, summing to 59 s.", "r²SCAN+rVV10 single point, 9 runs (spin-polarised): from 5 s (9 atoms, 288 k-points) to 11 s (36 atoms, 32 k-points, light settings) on 16 vCPUs, summing to 64 s.", "r²SCAN+rVV10 relaxation, 5 runs (spin-polarised): from 7 s (9 atoms, 300 k-points, 2 steps) to 28 s (18 atoms, 64 k-points, 8 steps) on 16 vCPUs, summing to 79 s.", "r²SCAN+rVV10 single point with band energies, 3 runs (18 atoms, 100 k-points, spin-polarised): from 9 s (bands at 11 k-points) to 25 s (bands at 147 k-points) on 16 vCPUs (AMD EPYC), summing to 46 s.", "Together these used 54 vCPU-minutes."]}}